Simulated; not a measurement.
{"formula": "YSiO2N", "space_group": "C2/c", "property": "point defect", "of": {"defect": "Al on Si's site", "site": ["Si", "8f", 0.205, 0.2106, 0.1211]}, "method": {"name": "HSE06 supercell at one k-point, with the atoms held where r²SCAN left them after a search in PBEsol, and corrected for its size", "program": "VASP 6.6.1, with our DFT code for the band gap and the permittivities, and pydefect 0.10.1 for the correction"}, "notes": ["Each charge's spin was chosen at a k-point that splits degenerate levels, and in PBEsol unless another came close there, so a higher one may be the true one. Only the nearest neighbours are listed, so longer bonds may be left out.", "The remaining notes are on the crystal's structure and ground state.", "The gap in r²SCAN is typically 20 to 30% too narrow, by our tests."], "caution": "Some of these results are doubtful; see the notes after them.", "values": {"host_band_gap_eV": 5.77, "stable_charges": null, "transition_levels": [{"charges": "+1/0", "above_valence_band_eV": null, "below_conduction_band_eV": null}, {"charges": "0/-1", "above_valence_band_eV": 0.91, "below_conduction_band_eV": 4.85}]}, "structure": {"cell": {"a": 7.03, "b": 12.197, "c": 18.19, "beta": 90.86}, "sites": [["Y", "4a", 0, 0, 0], ["Y", "4e", 0, 0.0084, 0.25], ["Y", "4e", 0, 0.3186, 0.25], ["Y", "4e", 0, 0.6551, 0.25], ["Y", "8f", 0.0196, 0.3344, 0.5006], ["Si", "8f", 0.0798, 0.1722, 0.6288], ["Si", "8f", 0.205, 0.2106, 0.1211], ["Si", "8f", 0.2161, 0.4562, 0.125], ["O", "8f", 0.1383, 0.1535, 0.1982], ["O", "8f", 0.1435, 0.1555, 0.042], ["O", "8f", 0.1641, 0.4841, 0.7028], ["O", "8f", 0.1663, 0.483, 0.5465], ["O", "8f", 0.1942, 0.1769, 0.708], ["O", "8f", 0.1966, 0.175, 0.5516], ["N", "8f", 0.0421, 0.0524, 0.8732], ["N", "8f", 0.0538, 0.2888, 0.8746], ["N", "8f", 0.0966, 0.3355, 0.123]], "relaxed_in": "r²SCAN", "starting_structure": "a measured one from the Crystallography Open Database"}, "ground_state": {"method": "r²SCAN", "program": "our DFT code", "energy_above_hull_meV_per_atom": 0, "magnetic_order": "none"}, "notes_on_the_results": {"notes": ["By its imaginary polar vibration the perfect crystal would distort at 0 K, and these numbers are for the undistorted form.", "Charges from +1 to −1 were calculated, in a supercell of 180 atoms whose images lie 12.2 Å apart. There, at one mean-value k-point, away from Γ, VASP relaxed twelve defect structures with PBEsol, and then, with r²SCAN, the best at each charge that the defect held. A relaxation stops, often at its first step in the second functional, once it is predicted to gain under 4 meV more in the first or 8 meV in the second, and that gain is counted. One that runs out of steps may have up to 50 meV left. The size correction (after Kumagai and Oba) uses a static permittivity taken as 11 to 32 by axis. In our DFT code's perturbation theory with r²SCAN a polar vibration is imaginary, at 31i cm⁻¹, so the crystal has no static permittivity of its own, and that vibration is taken as real and very soft. Of three sites it is on the one that is lowest at a charge of −1, by 0.01 and 0.01 eV in PBEsol. Its other charges were started only there, and on another site its levels may differ.", "VASP then ran HSE06 on three of the defect's structures and on the perfect cell, with the atoms held. Those are the states that were stable in r²SCAN or might become so, and the hybrid hasn't tested any other charge. The valence-band top is the perfect cell's highest level, moved by r²SCAN's step from its k-point to the true top, and the gap of 5.8 eV is HSE06's by our DFT code.", "The study in r²SCAN has these doubts. At a charge of +1, but for the move of the valence-band top to HSE06's, holes are bound hardly more deeply than in the perfect crystal, if at all, and may lie on the host. So that charge isn't counted. Whether a charge more positive than 0 is stable isn't known, since that turns on an energy that this method can't give. The hybrid ran only on its structures, so a level beside a charge of +1 isn't settled here either.", "As the Fermi level rises through the gap, the defect's charge seems to go from +1 to 0, then −1. (+1/0) isn't settled, and came out 0.77 eV above the valence-band top and 4.99 eV below the conduction-band bottom. (0/−1) lies 0.91 eV above the valence-band top and 4.85 eV below the conduction-band bottom.", "Counting from the valence-band top, the study from r²SCAN's energies, in the same gap, has (+1/0) at 0.86 eV; (0/−1) at 1.06 eV. Not all of that study's levels are settled.", "At a charge of −1, it has 2 O at 1.76 Å and 2 N at 1.82 Å, where Si had 2 O at 1.64 Å and 2 N at 1.70 Å. At a charge of 0, with one unpaired electron and 85% of the atoms' spin on two N, it has 2 O at 1.75 Å and 2 N at 1.83 to 1.86 Å, where Si had 2 O at 1.64 Å and 2 N at 1.70 Å. At a charge of +1, with two unpaired electrons and 91% of the atoms' spin on three N, it has 2 O at 1.72 Å and 2 N at 1.86 Å, where Si had 2 O at 1.64 Å and 2 N at 1.70 Å.", "HSE06 often makes so wide a gap too narrow, by a few tenths of an eV or, in the widest, by over 2 eV, so levels may lie further from one edge or both than is given, and one just inside the true gap may be missed."], "on_the_method": {"known_error": "Only two deep acceptors' levels were checked, which were 0.06 and 0.13 eV deeper than measured."}}, "run_times": {"this_property": ["Our DFT code, r²SCAN single point (60 atoms, 12 k-points): 6 s on 16 vCPUs (AMD EPYC).", "Our DFT code, HSE06 single point with band energies (60 atoms, 9 k-points, bands at 4 k-points): 9.0 min on 16 vCPUs (AMD EPYC).", "Our DFT code, r²SCAN single point with band energies (60 atoms, 30 k-points, bands at 4 k-points): 13 s on 16 vCPUs (AMD EPYC).", "Our DFT code, r²SCAN DFPT Γ-point phonons, permittivity and Born charges with their ground state (60 atoms, 12 k-points, further k-points of its own for the field's response): 3.6 min on 16 vCPUs (AMD EPYC).", "pydefect, finite-size charge corrections, 13 runs: 2 to 4 s each on 4 vCPUs, summing to 41 s.", "Its runs, timed or not, include those on the perfect crystal, and the semilocal search for the defect's structures."]}}